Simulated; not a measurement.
{"formula": "CaAg2In5", "space_group": "Immm", "property": "relaxed structure and formation energy", "method": {"name": "r²SCAN", "program": "dft", "known_error": "On alloys and other crystals with few anions or none in our tests, it missed measured formation enthalpies by 0.05 eV per atom and volumes by 1.5% on average. Its competing phases and elements may have used any of our builds. Put on one zero, their energies agreed within 0.13 meV per atom in nine of ten, but about one magnetic run in fifty ended in another state."}, "notes": ["A learned potential took the relaxation's first steps, and DFT finished it. No distortion of lower symmetry was looked for, except any that an order of spins or orbitals brings, so the crystal may be unstable against one.", "The hull is built from a list of measured and predicted phases of these elements, in the same method. Most of those were relaxed by a learned potential and then loosely by DFT, which in a few left the potential's cell as it was.", "In our tests the cohesive energies of 22 transition metals missed by 0.4 eV per atom on average, and a compound carries its elements' errors in proportion.", "The states at the Fermi level are averaged over about 0.1 eV.", "A label such as In1 counts that element's sites, in the structure's order.", "The formation energy is relative to fcc Ca, fcc Ag and tetragonal In.", "Our list of phases has no other structure of this formula, so none was compared."], "structure": {"cell": {"a": 4.356, "b": 8.249, "c": 10.884}, "sites": [["Ca", "2a", 0, 0, 0], ["Ag", "4j", 0.5, 0, 0.2364], ["In", "2d", 0.5, 0, 0.5], ["In", "8l", 0, 0.1921, 0.355]], "relaxed_in": "r²SCAN", "before_relaxation": {"source": "a calculated one from the Alexandria database", "space_group": "Immm", "cell": {"a": 4.383, "b": 8.484, "c": 10.845}, "sites": [["Ca", "2a", 0, 0, 0], ["Ag", "4j", 0.5, 0, 0.2332], ["In", "2d", 0.5, 0, 0.5], ["In", "8l", 0, 0.1925, 0.3533]]}}, "values": {"formation_energy_eV_per_atom": -0.206, "energy_above_hull_meV_per_atom": 59, "cohesive_energy_eV_per_atom": 2.68, "band_gap_eV": 0.0, "states_at_fermi_level_per_eV_per_atom": 0.33, "unenhanced_sommerfeld_coefficient_mJ_per_K2_per_mol_of_atoms": 0.78, "density_g_per_cm3": 7.05, "volume_Å3_per_atom": 24.44, "magnetic_order": "none", "dimensions_of_bonding": 3, "is_polar": false, "nearest_neighbours_Å": {"Ag–In": 2.73, "Ca–Ag": 3.37}, "neighbours": {"Ca": "4 Ag at 3.37 Å and 8 In at 3.70 Å", "Ag": "7 In (2 at 2.73, 1 at 2.87 and 4 at 2.99 Å) and 2 Ca at 3.37 Å", "In1": "2 Ag at 2.87 Å and 8 In at 3.12 Å", "In2": "3 Ag (1 at 2.73 and 2 at 2.99 Å), 6 In at 3.12 to 3.30 Å and 2 Ca at 3.70 Å"}, "lowest_mixture_of_other_formulas": [{"formula": "AgIn2", "space_group": "Fm-3m", "share_of_atoms": 0.469, "formation_energy_eV_per_atom": -0.066, "structure_is_by_analogy": true}, {"formula": "CaIn2", "space_group": "P6_3/mmc", "share_of_atoms": 0.328, "formation_energy_eV_per_atom": -0.594, "structure_is_from": "the Materials Project"}, {"formula": "CaAg6In6", "space_group": "Immm", "share_of_atoms": 0.203, "formation_energy_eV_per_atom": -0.192, "structure_is_from": "Alexandria"}], "energy_above_that_mixture_meV_per_atom": 59}, "notes_on_the_results": {"notes": ["The AgIn₂ in the mixture lies 19 meV per atom below a measured form, which is in space group I4/mcm (COD 1509415).", "No moments survive from a start with parallel spins."]}, "run_times": {"relaxation_and_ground_state": ["The learned potential PET-MAD, first guess at the structure, which DFT may not use (8 atoms): 13 s on 4 vCPUs (AMD EPYC).", "r²SCAN single point, 4 runs (8 atoms): from 10 s (45 k-points, spin-polarised) to 23 s (540 k-points) on 4 vCPUs (AMD EPYC), summing to 60 s.", "r²SCAN relaxation, 2 runs (8 atoms): 10 s (288 k-points, 5 steps) and 14 s (540 k-points, 4 steps) on 16 vCPUs (AMD EPYC).", "r²SCAN single point with band energies (8 atoms, 288 k-points, bands at 193 k-points): 12 s on 16 vCPUs (AMD EPYC).", "Together these used 14 vCPU-minutes."]}}